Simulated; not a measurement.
{"formula": "Hg3CdTe4", "space_group": "P-43m", "property": "band gap", "method": {"name": "HSE06, without phonons or spin–orbit coupling, but for the values that name the coupling", "program": "dft"}, "notes": ["The change that spin–orbit coupling makes to the gap is from HSE06 made self-consistent with it.", "In our tests on 16 gaps under 4 eV, HSE06 with the coupling was 0.2 eV narrower than measured on average, and it can be 1 eV narrower in an ionic crystal."], "caution": "Some of these results are doubtful; see the notes after them.", "values": {"band_gap_eV": 0.33, "gap_type": "direct", "valence_top_at": "Γ", "conduction_bottom_at": "Γ", "least_direct_gap_eV": 0.33, "band_gap_with_spin_orbit_eV": 0.0}, "structure": {"cell": {"a": 6.525}, "sites": [["Hg", "3c", 0, 0.5, 0.5], ["Cd", "1a", 0, 0, 0], ["Te", "4e", 0.2496, 0.2496, 0.2496]], "relaxed_in": "r²SCAN+rVV10", "starting_structure": "a calculated one from the Materials Project"}, "ground_state": {"method": "r²SCAN+rVV10", "program": "dft", "energy_above_hull_meV_per_atom": 4, "band_gap_eV": 0.0, "band_gap_with_spin_orbit_eV": 0.0, "magnetic_order": "none"}, "notes_on_the_results": {"notes": ["With the coupling, any gap is under 0.05 eV.", "The remaining notes are on the crystal's structure and ground state.", "The ground state's bands, in r²SCAN+rVV10, touch or overlap only slightly, and that functional can close a real gap."], "on_the_method": {"known_error": "In our tests on 27 semiconductors to which it gave under 1 eV, HSE06 missed the measured gap by 0.2 eV on average."}}, "run_times": {"this_property": ["HSE06 single point (8 atoms, 54 k-points): 14 s on 16 vCPUs (AMD EPYC).", "HSE06 single point with band energies, 2 runs (8 atoms, 54 k-points, bands at 2 k-points): 29 to 65 s each on 16 vCPUs.", "HSE06+SOC single point (8 atoms, 54 k-points): 3.9 min on 16 vCPUs (AMD EPYC).", "Together these used 91 vCPU-minutes."]}}